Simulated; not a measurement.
{"material": "amorphous Si₆₅Al₃₀Y₅ oxynitride with 55% N", "family": "silicate glasses and oxynitrides", "design": {"base": "Si", "second": "Y", "second_percent": 5, "third": "Al", "third_percent": 30, "fourth": null, "fourth_percent": 0, "nitrogen": 55}, "nominal_atomic_percent": {"Al": 12.34, "N": 32.38, "O": 26.49, "Si": 26.73, "Y": 2.06}, "method": "One cell of this glass, which learned potentials quenched from the melt and DFT then relaxed. One cell's values scatter about the glass's. Springs kept the hot anions from pairing. So fast a quench leaves more disorder than a real glass has, and the composition may really crystallise or unmix. VASP then calculated the cells in r²SCAN+rVV10 at one k-point, without spin. A learned potential proposes how the ions follow a strain or a field, and directions in which it slides are pinned. That can leave one cell's modulus a fifth too high. The moduli are Voigt's averages, an upper bound. Neighbours are counted within 1.32 times the cation's usual distance to its three nearest anions, and their means are over the cations. The mean bond length averages each kind of bond's median. The formation energy is from the elements' crystals and molecules, with no correction. The electrons' responses are plain r²SCAN's. The spectrum is of independent electrons on a finer mesh, with the empty bands raised by HSE06's shift. Tauc's line is fitted where α is 30,000 to 200,000 per cm, and no gap is given where it ends well below the cells' lowest transitions. The index is at 633 nm, from ε∞ in a finite field, with that spectrum's dispersion.", "check_against_measurements": {"summary": "Against measurements on dense films and bulk glasses of oxides and oxynitrides, this method's mean error, and its root-mean-square error in a change, were: density 1% low and 5% (45 cases); Young's modulus 18% low and 21% (29 cases); index 1% high and 3% (34 cases); dielectric constant κ 3% low and 37% (76 cases); Tauc gap 13% low and 23% (31 cases, and 1 with no value). Over amorphous materials of all sorts, they were 1% high and 2% for 50 bond lengths, and 1% high and 13% for 53 coordination numbers. No formation energy or thermal conductivity was compared.", "properties": {"density": {"bar": "met", "least_change_taken_as_resolved": "12%"}, "Young's modulus": {"bar": "missed, with an error in a change of 21% (23% among films), against a bar of 11% and 64% for predicting no change", "least_change_taken_as_resolved": "26%"}, "refractive index": {"bar": "missed, with an error in a change of 4.1% among films, against a bar of 3.5% and 19% for predicting no change", "least_change_taken_as_resolved": "7%"}, "dielectric constant κ": {"bar": "missed, with an error in a change of 37% (45% among films), against a bar of 15% and 90% for predicting no change", "least_change_taken_as_resolved": "57%"}, "Tauc gap": {"bar": "missed, with an error in a change of 23%, against a bar of 9% and 39% for predicting no change", "least_change_taken_as_resolved": "26%"}, "mean bond length": {"bar": "missed, with an error in a change of 2.7% among films, against a bar of 2% and 22% for predicting no change", "least_change_taken_as_resolved": "4%"}, "mean coordination number": {"bar": "missed, with an error in a change of 13% (15% among films), against a bar of 10% and 69% for predicting no change", "least_change_taken_as_resolved": "17%"}}}, "atoms_in_the_cell": {"Al": 13, "N": 33, "O": 27, "Si": 27, "Y": 2}, "density_g_per_cm3": 3.075, "youngs_modulus_gpa": 174.085, "mean_coordination": 4.167, "mean_bond_length_angstrom": 1.804, "formation_energy_ev_per_atom": -1.993, "static_dielectric_constant": 8.754, "refractive_index": 1.87, "tauc_gap_ev": 4.85, "bulk_modulus_gpa": 132.388, "shear_modulus_gpa": 67.957, "electronic_dielectric_constant": 3.413, "hse06_gap_between_levels_at_gamma_ev": 4.321, "failures": [], "structure_from_the_learned_potential": {"cubic_cell_side_angstrom": 10.565, "positions_angstrom": {"Al": [[4.564, 0.754, 8.763], [3.874, 5.734, 10.544], [9.695, 3.17, 1.293], [8.897, 9.953, 3.457], [9.692, 3.644, 4.74], [8.723, 6.349, 5.739], [4.438, 3.513, 9.369], [10.337, 9.119, 5.493], [7.87, 10.19, 8.749], [0.93, 0.934, 5.352], [0.628, 2.164, 9.754], [5.272, 2.367, 1.288], [1.213, 3.253, 6.865]], "N": [[2.562, 8.852, 0.134], [3.403, 10.078, 7.881], [7.044, 5.948, 7.771], [3.517, 3.913, 0.291], [3.293, 6.626, 1.534], [1.309, 0.534, 9.327], [2.707, 8.847, 2.987], [5.005, 7.545, 7.174], [7.089, 6.107, 3.012], [9.145, 3.936, 2.928], [0.134, 9.622, 3.792], [4.303, 2.372, 8.005], [2.168, 0.797, 4.077], [3.703, 2.222, 2.291], [9.6, 5.923, 7.982], [0.296, 3.369, 8.424], [8.527, 7.143, 10.077], [7.161, 1.536, 5.377], [0.887, 2.767, 0.872], [7.978, 3.505, 8.38], [4.564, 2.044, 5.195], [2.56, 6.33, 4.327], [4.956, 7.754, 3.978], [6.358, 0.846, 1.598], [5.58, 4.389, 6.501], [2.843, 4.06, 6.301], [7.356, 7.55, 5.428], [8.535, 2.065, 0.095], [8.23, 4.473, 5.678], [7.214, 9.04, 2.978], [5.595, 9.837, 6.31], [7.585, 8.544, 7.997], [9.974, 1.955, 5.452]], "O": [[0.596, 4.397, 5.469], [2.901, 6.597, 9.369], [9.308, 6.54, 1.777], [8.022, 9.926, 10.551], [5.932, 2.931, 10.21], [0.807, 10.064, 6.573], [5.686, 5.993, 0.716], [4.77, 5.189, 8.893], [4.993, 0.183, 3.777], [4.615, 5.006, 3.161], [3.804, 0.73, 10.389], [1.582, 0.188, 1.504], [1.642, 6.321, 6.84], [8.99, 0.617, 2.245], [8.778, 10.041, 5.308], [6.541, 0.902, 8.94], [2.086, 4.372, 2.601], [0.69, 6.731, 0.153], [2.98, 8.68, 5.67], [8.766, 0.627, 7.616], [0.847, 8.065, 8.582], [9.529, 4.659, 10.447], [10.022, 7.647, 6.33], [6.324, 3.656, 2.091], [1.82, 1.586, 6.821], [9.57, 6.286, 4.233], [4.984, 9.014, 1.456]], "Si": [[9.534, 4.311, 8.749], [7.972, 0.697, 1.0], [4.246, 3.176, 6.535], [7.273, 4.387, 7.075], [3.399, 8.298, 1.547], [6.524, 8.367, 6.652], [1.789, 7.593, 9.866], [7.306, 2.369, 9.483], [2.333, 10.543, 0.056], [8.811, 5.614, 3.007], [3.661, 1.469, 3.78], [5.713, 0.691, 5.356], [8.66, 1.005, 6.034], [2.452, 3.229, 1.457], [9.736, 6.298, 0.253], [3.087, 5.612, 2.867], [2.01, 5.341, 5.589], [0.355, 6.952, 7.515], [5.872, 5.224, 2.135], [1.576, 10.12, 3.021], [6.562, 7.591, 3.944], [4.096, 8.986, 6.803], [5.845, 10.049, 2.472], [1.833, 0.179, 7.744], [8.147, 7.0, 8.495], [5.343, 5.913, 7.55], [3.359, 7.905, 4.285]], "Y": [[6.529, 3.512, 4.375], [7.088, 7.82, 0.947]]}}, "structure_relaxed_by_dft": {"cubic_cell_side_angstrom": 10.561, "positions_angstrom": {"Al": [[4.572, 0.748, 8.754], [3.863, 5.727, 10.525], [9.676, 3.148, 1.309], [8.895, 9.953, 3.461], [9.692, 3.637, 4.749], [8.724, 6.353, 5.73], [4.416, 3.499, 9.37], [10.326, 9.124, 5.497], [7.877, 10.194, 8.754], [0.92, 0.941, 5.339], [0.678, 2.184, 9.753], [5.292, 2.34, 1.299], [1.247, 3.275, 6.88]], "N": [[2.581, 8.839, 0.118], [3.4, 10.08, 7.871], [7.043, 5.949, 7.773], [3.473, 3.919, 0.273], [3.289, 6.612, 1.528], [1.311, 0.54, 9.32], [2.714, 8.845, 2.978], [5.004, 7.547, 7.185], [7.082, 6.083, 3.034], [9.144, 3.938, 2.94], [0.134, 9.619, 3.795], [4.306, 2.368, 7.994], [2.167, 0.791, 4.072], [3.708, 2.207, 2.272], [9.595, 5.913, 7.975], [0.322, 3.385, 8.436], [8.541, 7.156, 10.059], [7.146, 1.551, 5.386], [0.877, 2.76, 0.89], [7.978, 3.501, 8.384], [4.551, 2.049, 5.186], [2.563, 6.33, 4.318], [4.96, 7.749, 3.956], [6.358, 0.824, 1.608], [5.586, 4.389, 6.502], [2.859, 4.083, 6.313], [7.343, 7.536, 5.431], [8.504, 2.078, 0.116], [8.237, 4.478, 5.676], [7.223, 9.03, 2.986], [5.585, 9.832, 6.296], [7.576, 8.552, 7.999], [9.952, 1.94, 5.426]], "O": [[0.606, 4.378, 5.472], [2.884, 6.582, 9.351], [9.261, 6.543, 1.766], [8.029, 9.927, 10.554], [5.905, 2.916, 10.21], [0.803, 10.068, 6.571], [5.687, 5.995, 0.708], [4.762, 5.178, 8.895], [4.993, 0.184, 3.772], [4.617, 4.989, 3.157], [3.808, 0.724, 10.378], [1.576, 0.169, 1.492], [1.627, 6.332, 6.82], [8.981, 0.636, 2.263], [8.756, 10.033, 5.307], [6.536, 0.895, 8.937], [2.094, 4.346, 2.625], [0.689, 6.733, 0.168], [2.983, 8.671, 5.662], [8.761, 0.634, 7.615], [0.839, 8.069, 8.58], [9.524, 4.656, 10.45], [9.998, 7.655, 6.336], [6.33, 3.649, 2.08], [1.814, 1.598, 6.807], [9.576, 6.303, 4.226], [4.987, 8.994, 1.451]], "Si": [[9.535, 4.305, 8.752], [7.968, 0.702, 1.009], [4.252, 3.182, 6.532], [7.28, 4.388, 7.077], [3.403, 8.286, 1.538], [6.524, 8.371, 6.652], [1.782, 7.589, 9.86], [7.293, 2.373, 9.487], [2.337, 10.531, 0.046], [8.809, 5.611, 3.011], [3.653, 1.47, 3.767], [5.702, 0.701, 5.354], [8.645, 1.004, 6.029], [2.447, 3.218, 1.457], [9.729, 6.296, 0.25], [3.087, 5.599, 2.863], [2.013, 5.345, 5.581], [0.344, 6.952, 7.514], [5.872, 5.22, 2.125], [1.573, 10.107, 3.015], [6.566, 7.586, 3.943], [4.092, 8.983, 6.8], [5.845, 10.024, 2.48], [1.833, 0.189, 7.735], [8.15, 7.005, 8.482], [5.341, 5.908, 7.555], [3.363, 7.902, 4.274]], "Y": [[6.538, 3.543, 4.367], [7.1, 7.817, 0.933]]}}, "run_times": ["melt and quench on the learned potential PET-MAD-S 1.6, 6 runs (97 to 102 atoms): 6,736 to 10,661 s each on 4 vCPUs (AMD EPYC).", "r²SCAN+rVV10 relaxation in VASP, 6 runs (97 to 102 atoms): 197 to 523 s each on 16 vCPUs (AMD EPYC, Intel Xeon).", "r²SCAN response to a field in VASP, 4 runs (97 to 102 atoms): 548 to 1,116 s each on 16 vCPUs (AMD EPYC, Intel Xeon).", "r²SCAN+rVV10 force constants in VASP, 4 runs (97 to 102 atoms): 427 to 560 s each on 16 vCPUs (AMD EPYC, Intel Xeon).", "r²SCAN+rVV10 elastic constants in VASP, 6 runs (97 to 102 atoms): 579 to 969 s each on 16 vCPUs (AMD EPYC).", "HSE06 levels in VASP, 4 runs (97 to 102 atoms): 97 to 177 s each on 16 vCPUs (AMD EPYC).", "r²SCAN optical spectrum in VASP, 4 runs (97 to 102 atoms): 343 to 594 s each on 16 vCPUs (AMD EPYC, Intel Xeon)."]}